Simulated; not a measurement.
{"formula": "SrCa3", "space_group": "Pmm2", "property": "magnetic ground state among collinear orders", "method": {"name": "r²SCAN", "program": "dft", "known_error": "On metals with no moment on V to Ni or in an f shell in our tests, it told rightly whether a magnet has a net moment or is an antiferromagnet in 4 of 7, gave moments to 7 of 18 that have no magnetic order, and made weak magnets' moments several times too large. Its competing phases and elements may have used any of our builds. Put on one zero, their energies agreed within 0.13 meV per atom in nine of ten, but about one magnetic run in fifty ended in another state."}, "notes": ["The moments are spins alone, and a site's is that within a sphere whose radius is about 0.4 of its atom's shortest bond.", "A label such as Ca1 counts that element's sites, in the structure's order."], "caution": "Some of these results are doubtful; see the notes after them.", "structure": {"cell": {"a": 4.039, "b": 6.555, "c": 7.004}, "sites": [["Sr", "1a", 0, 0, 0], ["Ca", "1b", 0, 0.5, 0.3369], ["Ca", "1c", 0.5, 0, 0.5008], ["Ca", "1d", 0.5, 0.5, 0.8288]], "relaxed_in": "r²SCAN", "starting_structure": "a calculated one from the Alexandria database"}, "values": {"magnetic_order": "ferromagnetic", "kind_of_order_is_decided_in_this_method": true, "net_moment_μB_per_formula_unit": 0.08, "magnetisation_T": 0.005, "site_moments_μB": {"Sr": 0.03, "Ca1": 0.04, "Ca2": 0.06, "Ca3": 0.05}, "spin_polarisation_at_fermi_level_percent": -29, "list_of_orders": [{"order": "parallel spins", "energy_meV_per_magnetic_atom": 0}, {"order": "weak moments", "energy_meV_per_magnetic_atom": 19.1}, {"order": "no moments", "energy_meV_per_magnetic_atom": 28}]}, "ground_state": {"method": "r²SCAN", "program": "dft", "energy_above_hull_meV_per_atom": 0}, "notes_on_the_results": {"notes": ["By their coarse meshes of k-points, the list's energies can be several meV off.", "The polarisation is averaged over about 0.1 eV, and is negative since it favours the minority spin.", "DFT often gives a metal weak moments that the real one lacks, so this one's may not be real.", "This is the lowest state found from seven collinear starts. The list's distances and energies, per Sr or Ca atom, are from rougher runs with fewer k-points, on the structure relaxed from parallel spins. With the two compared states relaxed and with the full k-points, the best other state, which has no moments, lies 29 meV per Sr or Ca atom higher."]}}